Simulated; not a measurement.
{"formula": "Ca2Zr7O16", "space_group": "R-3", "property": "Seebeck coefficient against doping and temperature", "of": {"carriers": "holes"}, "method": {"name": "Boltzmann equation at a constant relaxation time, on r²SCAN's bands with spin–orbit coupling", "program": "The DFT code and BoltzTraP2 26.3.1", "known_error": "In our only tests with gaps over 1 eV in r²SCAN, on three oxides and TiCoSb, whose gaps reach 2.2 eV, it fell short of all 14 measured coefficients, typically by a third. Our checks add no k-points between the lines that a note describes, so a value can occasionally be off by several times what they show, above all where many bands cross near an edge, as in a supercell."}, "notes": ["Each mass is that of one parabolic band with as many holes and the same conductivity or Seebeck coefficient.", "While one sign of carrier conducts, the coefficient depends on how the relaxation time changes with energy, and not on its length. The second set of values has scattering in proportion to the density of states, which in doped crystals missed measurements by more, nearly always falling short, and sometimes had the wrong sign.", "Doping only moves the Fermi level in the static crystal's bands, which is crude at 10²¹ per cm³. Phonon drag and polarons are left out, and whether the crystal can be so doped or so heated isn't calculated.", "The remaining notes are on the crystal's structure and ground state.", "The gap in r²SCAN is typically 20 to 30% too narrow, by our tests."], "caution": "Some of these results are doubtful; see the notes after them.", "values": {"net_doping_per_cm3": [1e+18, 1e+19, 1e+20, 1e+21], "seebeck_coefficient_microvolt_per_K": {"300 K": [664, 465, 268, 79], "600 K": [725, 527, 328, 135], "900 K": [769, 571, 373, 181]}, "seebeck_coefficient_with_scattering_by_density_of_states_microvolt_per_K": {"300 K": [652, 454, 258, 69], "600 K": [703, 505, 306, 102], "900 K": [732, 533, 335, 133]}, "seebeck_coefficient_by_axis_microvolt_per_K": {"a": {"300 K": [665, 467, 269, 79], "600 K": [720, 522, 323, 126], "900 K": [756, 558, 360, 163]}, "c": {"300 K": [601, 403, 210, 140], "600 K": [883, 686, 496, 348], "900 K": [948, 749, 551, 346]}}, "conductivity_over_relaxation_time_1e18_per_ohm_m_s": {"300 K": [0.0073, 0.073, 0.73, 6.9], "600 K": [0.0066, 0.066, 0.66, 6.1], "900 K": [0.0056, 0.056, 0.55, 5.0]}, "conductivity_over_relaxation_time_by_axis_1e18_per_ohm_m_s": {"a": {"300 K": [0.011, 0.11, 1.1, 10], "600 K": [0.0097, 0.097, 0.96, 8.7], "900 K": [0.0078, 0.078, 0.77, 6.8]}, "c": {"300 K": [0.00049, 0.0049, 0.043, 0.24], "600 K": [0.00057, 0.0057, 0.057, 0.78], "900 K": [0.0011, 0.011, 0.11, 1.4]}}, "fermi_level_below_the_valence_band_top_eV": {"300 K": [-0.14, -0.08, -0.02, 0.09], "600 K": [-0.33, -0.21, -0.09, 0.07], "900 K": [-0.54, -0.36, -0.18, 0.03]}, "conductivity_mass_in_electron_masses": {"300 K": [3.9, 3.9, 3.9, 4.1], "600 K": [4.2, 4.2, 4.3, 4.7], "900 K": [5.1, 5.1, 5.1, 5.6]}, "seebeck_mass_in_electron_masses": {"300 K": [3.7, 3.7, 3.6, 2.8], "600 K": [3.0, 3.0, 3.0, 2.6], "900 K": [2.8, 2.8, 2.8, 2.7]}, "highest_power_factor_over_relaxation_time_1e10_W_per_m_K2_s": {"300 K": 6.6, "600 K": 12, "900 K": 16}, "doping_at_that_power_factor_per_cm3": {"300 K": 3e+20, "600 K": 6e+20, "900 K": 1e+21}, "seebeck_coefficient_at_that_power_factor_microvolt_per_K": {"300 K": 167, "600 K": 175, "900 K": 181}, "gap_of_these_bands_eV": 4.43}, "structure": {"cell": {"a": 6.368, "c": 26.512}, "sites": [["Ca", "6c", 0, 0, 0.3331], ["Zr", "3a", 0, 0, 0], ["Zr", "18f", 0.001, 0.3734, 0.8862], ["O", "6c", 0, 0, 0.2386], ["O", "6c", 0, 0, 0.425], ["O", "18f", 0.0086, 0.2903, 0.9599], ["O", "18f", 0.0142, 0.2906, 0.1361]], "relaxed_in": "r²SCAN", "starting_structure": "a guess, made by putting other elements into another crystal's structure, and relaxing or resizing it with learned potentials"}, "ground_state": {"method": "r²SCAN", "program": "dft", "energy_above_hull_meV_per_atom": 0, "magnetic_order": "none"}, "notes_on_the_results": {"notes": ["The bands have a gap of 4.43 eV, against a gap of 4.43 eV without spin–orbit coupling.", "Within 0.3 eV of their top, the valence bands have maxima at the zone-boundary point k = (0, 0, 1.5) (one valley), at Γ (one valley, 0.24 eV lower) and at Γ (one valley, 0.27 eV lower). Here k is in the reciprocal axes of the conventional cell. Valleys with a barrier of under 15 meV between them count as one. Where two bands cross, the interpolation can make the crossing look like a valley.", "The sums count the calculated bands' states within 1.2 eV of the band edges, with BoltzTraP2's limit on the Fermi function's argument (fd._FD_XMAX) set to 60. For the second set, our script finds the mean squared velocity at each energy in bins of 0.005 meV, on up to eight randomly shifted k-meshes.", "BoltzTraP2 interpolated the bands from 466 k-points that symmetry leaves distinct, and misses further points near the edges by about 1 meV. The crystal's lattice planes lie up to 8.8 Å apart, so each k-point near a band edge was put on a line of 16 across the zone, at right angles to those planes. As a check, the sums were repeated with lines of half as many, and with a Fourier series that is smoother from one line to the next, each time with other random shifts. That changes the given tables of Seebeck coefficients and conductivities by 3% or less, with a coefficient's size taken as at least 86 μV/K and at most 500.", "The values without an axis are for grains of all orientations side by side. It can conduct under 5% as well along c as it does at best, so the coefficient there is of little use.", "The highest power factor is sought among the dopings of 10¹⁷ to 10²¹ per cm³ that give the coefficient the carriers' own sign, and leave the Fermi level within 0.5 eV of the gap. At 900 K it is still rising at one of those limits."]}, "run_times": {"this_property": ["r²SCAN+SOC single point with band energies, 4 runs (25 atoms, 32 k-points): from 43 s (bands at 35 k-points) to 5.1 min (bands at 188 k-points) on 16 vCPUs, summing to 13 min.", "BoltzTraP2, band interpolation and Boltzmann transport, 3 runs (25 atoms, 24 bands): from 29 s (234 irreducible k-points) to 35 s (466 irreducible k-points) on 4 vCPUs (AMD EPYC), summing to 97 s.", "BoltzTraP2, band interpolation and search for valleys (25 atoms, 24 bands, 96 irreducible k-points): 2 s on 4 vCPUs (AMD EPYC).", "Together these used 3.5 vCPU-hours."]}}